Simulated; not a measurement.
{"formula": "Fe3Si", "space_group": "Fm-3m", "property": "the elastic constants, and the bulk, shear and Young's moduli", "method": {"name": "small strains, starting from the crystal as relaxed in BLYP", "program": "our DFT code", "run_in": "BLYP", "as_run": ["Our DFT code strained the relaxed crystal, in BLYP."], "in_general": "The cell is strained slightly along each independent direction, its atoms are relaxed, and the elastic constants are read from the stresses, in the ground state's own method and magnetic order. The moduli are Hill's means for a dense polycrystal at 0 K. They say how a perfect crystal gives at first, and nothing of when it yields or breaks. Our DFT code, VASP or ABINIT gives the forces and stresses, and our own scripts fit the constants to them. Outside our DFT code they also relax the atoms, and they correct VASP's stress for its cutoff."}, "notes": ["Our DFT code strained the relaxed crystal, in BLYP."], "structure": {"cell": {"a": 5.681}, "sites": [["Fe", "4a", 0, 0, 0], ["Fe", "8c", 0.25, 0.25, 0.25], ["Si", "4b", 0.5, 0.5, 0.5]], "relaxed_in": "BLYP", "starting_structure": "a measured one from the Crystallography Open Database"}, "values": {"bulk_modulus_in_GPa": 193, "shear_modulus_in_GPa": 74, "Young's_modulus_in_GPa": 196}, "notes_on_the_results": {"notes": ["Elastic constants in GPa (atoms relaxed under strains of about 2%): C₁₁ = 247, C₁₂ = 166, C₄₄ = 110.", "A polycrystal, by Hill's mean: bulk modulus 193 GPa, shear modulus 73.8 GPa, Young's modulus 196 GPa, Poisson's ratio 0.33."]}, "run_times": {"this_calculation": ["Our DFT code, BLYP relaxation in a fixed cell for the elastic constants, 3 runs (4 atoms, 18×18×18 k-mesh, spin-polarised): from 9 s (1 step) to 32 s (3 steps) on 16 vCPUs, summing to 68 s."]}}